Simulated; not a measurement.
{"formula": "TiGeSe3", "space_group": "Pnma", "property": "band gap under pressure", "method": {"name": "r²SCAN+rVV10, from cells of slightly less and more volume with the shape and atoms relaxed, at 0 K", "program": "dft", "known_error": "In our tests of r²SCAN on nine mostly stiff crystals without moments, the gap's dE/d ln V was on average 1.0 eV from the measured one and its dE/dP 7 meV per GPa, though a soft crystal's error per GPa can be many times that."}, "notes": ["Its molecules, chains or layers are only weakly bound to one another, so the modulus, and any slope per GPa, is rough."], "caution": "Some of these results are doubtful; see the notes after them.", "values": {"gap_slope_with_pressure_meV_per_GPa": -16.0, "gap_slope_with_log_volume_eV": 0.39, "least_direct_gap_slope_with_log_volume_eV": 0.36, "hydrostatic_bulk_modulus_GPa": 24.7}, "structure": {"cell": {"a": 9.39, "b": 3.619, "c": 13.958}, "sites": [["Ti", "4c", 0.1517, 0.25, 0.047], ["Ge", "4c", 0.0739, 0.25, 0.6571], ["Se", "4c", 0.0171, 0.25, 0.8898], ["Se", "4c", 0.1764, 0.25, 0.4872], ["Se", "4c", 0.2615, 0.25, 0.2154]], "relaxed_in": "r²SCAN+rVV10", "starting_structure": "a calculated one from the Alexandria database"}, "ground_state": {"method": "r²SCAN+rVV10", "program": "dft", "energy_above_hull_meV_per_atom": 10, "band_gap_eV": 0.21, "magnetic_order": "none"}, "notes_on_the_results": {"notes": ["With 1% less and more volume (steps of 0.01 in ln V), and the shape and atoms relaxed, the pressure changes by +0.26 and −0.24 GPa, which is a bulk modulus of 24.7 GPa. Each 1% of volume changes a by 0.35%, b by 0.10% and c by 0.55%.", "The r²SCAN+rVV10 gap changes by −4 meV when squeezed and by +4 meV when stretched, so dE/d ln V is 0.39 eV and dE/dP is −16.0 meV per GPa.", "The least direct gap changes by −4 meV when squeezed and by +4 meV when stretched, so its dE/d ln V is 0.36 eV and its dE/dP is −14.6 meV per GPa.", "A slope of under 1 eV in the volume is within the method's error, so even its sign is unsure.", "The remaining notes are on the crystal's structure and ground state.", "In r²SCAN+rVV10, a gap as narrow as this crystal's is often half the real one, or less."]}, "run_times": {"this_property": ["r²SCAN+rVV10 relaxation in a fixed cell, 6 runs (20 atoms, 84 k-points): from 13 s (1 step) to 38 s (5 steps) on 16 vCPUs, summing to 2.6 min.", "r²SCAN+rVV10 single point with band energies, 3 runs (20 atoms, 60 k-points, bands at 76 k-points): 18 to 23 s each on 16 vCPUs (AMD EPYC), summing to 63 s.", "Together these used 58 vCPU-minutes."]}}